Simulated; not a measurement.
{"formula": "NbTe5", "space_group": "Cmcm", "property": "relaxed structure and formation energy", "method": {"name": "r²SCAN+rVV10", "program": "dft", "known_error": "On layered crystals in our tests, it missed measured formation enthalpies by 0.08 eV per atom and volumes by 1.9% on average. Its competing phases and elements may have used any of our builds. Put on one zero, their energies agreed within 0.13 meV per atom in nine of ten, but about one magnetic run in fifty ended in another state."}, "notes": ["A learned potential took the relaxation's first steps, and DFT finished it. No distortion of lower symmetry was looked for, except any that an order of spins or orbitals brings, so the crystal may be unstable against one.", "The values with spin–orbit coupling rest on a further run, with no atom moved and the spins started along c. All the others leave it out.", "The hull is built from a list of measured and predicted phases of these elements, in the same method. Most of those were relaxed by a learned potential and then loosely by DFT, which in a few left the potential's cell as it was.", "In our tests the cohesive energies of 22 transition metals missed by 0.4 eV per atom on average, and a compound carries its elements' errors in proportion.", "The states at the Fermi level are averaged over about 0.1 eV.", "A label such as Te1 counts that element's sites, in the structure's order.", "The formation energy is relative to bcc Nb and trigonal Te.", "Our list of phases has no other structure of this formula, so none was compared."], "caution": "Some of these results are doubtful; see the notes after them.", "structure": {"cell": {"a": 3.86, "b": 14.528, "c": 13.798}, "sites": [["Nb", "4c", 0, 0.1969, 0.25], ["Te", "4c", 0, 0.8435, 0.25], ["Te", "8f", 0, 0.2949, 0.0678], ["Te", "8f", 0, 0.421, 0.6522]], "relaxed_in": "r²SCAN+rVV10", "before_relaxation": {"source": "a calculated one from the Open Quantum Materials Database", "space_group": "Cmcm", "cell": {"a": 3.833, "b": 14.973, "c": 14.021}, "sites": [["Nb", "4c", 0, 0.198, 0.25], ["Te", "4c", 0, 0.8413, 0.25], ["Te", "8f", 0, 0.2942, 0.0684], ["Te", "8f", 0, 0.4158, 0.6519]]}}, "values": {"formation_energy_eV_per_atom": -0.259, "energy_above_hull_meV_per_atom": 62, "cohesive_energy_eV_per_atom": 3.47, "band_gap_eV": 0.0, "states_at_fermi_level_per_eV_per_atom": 0.4, "unenhanced_sommerfeld_coefficient_mJ_per_K2_per_mol_of_atoms": 0.93, "density_g_per_cm3": 6.27, "volume_Å3_per_atom": 32.24, "magnetic_order": "antiferromagnetic", "kind_of_order_is_decided_in_this_method": true, "net_moment_μB_per_formula_unit": 0.0, "formation_energy_with_spin_orbit_eV_per_atom": -0.253, "band_gap_with_spin_orbit_eV": 0.0, "states_at_fermi_level_with_spin_orbit_per_eV_per_atom": 0.42, "dimensions_of_bonding": 2, "is_polar": false, "nearest_neighbours_Å": {"Te–Te": 2.7, "Nb–Te": 2.87}, "neighbours": {"Nb": "8 Te (2 at 2.87, 2 at 2.89 and 4 at 2.91 Å)", "Te1": "2 Nb at 2.87 Å (84° apart) and 4 Te at 3.25 Å", "Te2": "1 Nb at 2.89 Å and 4 Te (2 at 2.99 and 2 at 3.25 Å)", "Te3": "1 Te at 2.70 Å and 2 Nb at 2.91 Å"}, "shortest_distances_of_other_pairs_Å": {"Nb–Nb": 3.86}, "lowest_mixture_of_other_formulas": [{"formula": "NbTe4", "space_group": "P4/ncc", "share_of_atoms": 0.833, "formation_energy_eV_per_atom": -0.385, "structure_is_from": "the Materials Project"}, {"formula": "Te", "share_of_atoms": 0.167}], "energy_above_that_mixture_meV_per_atom": 62}, "notes_on_the_results": {"notes": ["Through its 8 Te, Nb shares faces with 2 Nb.", "The strongest bonds, judged by their lengths, form layers, and the shortest contact between those is Te–Te at 4.15 Å.", "The relaxed crystal is itself among the listed phases, one from OQMD.", "Only some starts reach its moments, and DFT often gives such a metal moments that the real one lacks, so this one's may not be real."]}, "run_times": {"relaxation_and_ground_state": ["The learned potential PET-MAD, first guess at the structure, which DFT may not use (12 atoms): 12 s on 4 vCPUs (Intel Xeon).", "r²SCAN+rVV10 single point, 3 runs (12 atoms): from 15 s (96 k-points, light settings) to 23 s (24 k-points, spin-polarised) on 4 vCPUs (AMD EPYC), summing to 59 s.", "r²SCAN+rVV10 single point, 10 runs (light settings): from 10 s (12 atoms, 96 k-points, spin-polarised) to 21 s (24 atoms, 48 k-points, spin-polarised) on 16 vCPUs (AMD EPYC), summing to 2.4 min.", "r²SCAN+rVV10 relaxation, 7 runs: from 28 s (12 atoms, 96 k-points, 10 steps) to 2.7 min (24 atoms, 160 k-points, spin-polarised, 6 steps) on 16 vCPUs (AMD EPYC), summing to 7.3 min.", "r²SCAN+rVV10 single point with band energies (24 atoms, 160 k-points, bands at 113 k-points, spin-polarised): 2.4 min on 16 vCPUs (AMD EPYC).", "r²SCAN+rVV10 single point with density of states, 2 runs (24 atoms, 32 k-points, 256-point k-mesh for the density of states, spin-polarised): 64 to 77 s each on 16 vCPUs (AMD EPYC).", "r²SCAN+rVV10+SOC single point with density of states (24 atoms, 32 k-points, 256-point k-mesh for the density of states): 38 min on 16 vCPUs (AMD EPYC).", "Together these used 14 vCPU-hours."]}}